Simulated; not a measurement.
{"formula": "IrF4", "space_group": "Fdd2", "property": "electric field gradients and quadrupole couplings", "method": {"name": "r²SCAN", "program": "dft", "known_error": "These runs use the DFT code's usual PAW data, as the ground state did."}, "notes": ["The gradients are for atoms at rest. Vzz is the tensor's principal value of largest size. A coupling is the size of eQVzz/h, for the isotope's tabulated quadrupole moment Q (Stone, IAEA, INDC(NDS)-0833, 2021). A site's number counts its element's sites in the structure's order.", "Spin–orbit coupling is left out, which can move the gradients at and beside Ir. In our tests it moved some heavy elements' by next to nothing, and Bi's in Bi₂Se₃ by over half.", "The gradients are those of the magnetic state, whose order, uneven filling of the orbitals or slight distortion can give a site a gradient or an asymmetry that the structure's symmetry forbids. Where it makes a site's atoms differ, the largest is given. An NQR line leaves out the hyperfine field of that order, which would split it.", "The gradient at Ir depends on how its open d shell is filled, which spin–orbit coupling, left out here, can change. In our tests on four salts of Fe with nearly degenerate d orbitals, the splittings were mostly 1.6 to 3 times too large.", "The remaining notes are on the crystal's structure and ground state.", "The magnetic orders were compared without spin–orbit coupling, which is strong on Ir, and can change which is lowest.", "r²SCAN can choose the wrong magnetic order, or give one to a crystal that really has none."], "caution": "The crystal's structure or ground state is in some doubt; see the notes after the results.", "structure": {"cell": {"a": 9.23, "b": 9.689, "c": 5.731}, "sites": [["Ir", "8a", 0, 0, 0], ["F", "16b", 0.1249, 0.1686, 0.9963], ["F", "16b", 0.1231, 0.4192, 0.7172]], "relaxed_in": "r²SCAN", "starting_structure": "a calculated one from the Materials Project"}, "values": {"sites": {"Ir": {"Vzz_1e21_V_per_m2": -29.1, "asymmetry": 0.34, "Vzz_axis": "at 76° to its shortest bond (to F)", "isotope": "191Ir", "quadrupole_coupling_size_MHz": 574, "highest_NQR_line_MHz": 293}, "F1": {"Vzz_1e21_V_per_m2": 19.2, "asymmetry": 0.58}, "F2": {"Vzz_1e21_V_per_m2": 20.8, "asymmetry": 0.57}}}, "ground_state": {"method": "r²SCAN", "program": "dft", "energy_above_hull_meV_per_atom": 0, "magnetic_order": "ferromagnetic"}, "notes_on_the_results": {"notes": ["By Löwdin's projections in the DFT code, Ir's d orbitals hold 6.74 electrons, and dxy + dx²−y² − (dxz + dyz)/2 − dz² is −0.51, with z along the axis of Vzz. These counts move charge from anions to cations, so they compare only between sites with like neighbours, and to about 0.03 electron. A positive imbalance makes Vzz more positive, but uneven p orbitals, which aren't counted, often outweigh it.", "The gradient at Ir is less sure than the known error says.", "The remaining notes are on the crystal's structure and ground state.", "Without a U, the gap in r²SCAN of a compound with moments on an open d shell can be several times too narrow.", "We don't give the band gap with spin–orbit coupling, which is in doubt."]}, "run_times": {"this_property": ["r²SCAN single point with electric field gradients (10 atoms, 384 k-points, spin-polarised): 71 s on 4 vCPUs (Intel Xeon).", "r²SCAN single point (10 atoms, 384 k-points, spin-polarised): 47 s on 4 vCPUs (AMD EPYC).", "Together these used 7.9 vCPU-minutes."]}}